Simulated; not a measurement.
{"formula": "Cs3CaHg2F9", "space_group": "P-3m1", "property": "band gap", "method": {"name": "HSE06, without phonons or spin–orbit coupling, but for the values that name the coupling", "program": "dft"}, "notes": ["The change that spin–orbit coupling makes to the gap is from HSE06 made self-consistent with it."], "values": {"band_gap_eV": 4.04, "gap_type": "direct", "valence_top_at": "Γ", "conduction_bottom_at": "Γ", "least_direct_gap_eV": 4.04, "band_gap_with_spin_orbit_eV": 3.93, "least_direct_gap_with_spin_orbit_eV": 3.93}, "structure": {"cell": {"a": 6.449, "c": 7.905}, "sites": [["Cs", "1a", 0, 0, 0], ["Cs", "2d", "1/3", "2/3", 0.3274], ["Ca", "1b", 0, 0, 0.5], ["Hg", "2d", "1/3", "2/3", 0.8278], ["F", "3e", 0.5, 0, 0], ["F", "6i", 0.1638, 0.8362, 0.6632]], "relaxed_in": "r²SCAN", "starting_structure": "a calculated one from the Alexandria database"}, "ground_state": {"method": "r²SCAN", "program": "dft", "energy_above_hull_meV_per_atom": 0, "band_gap_eV": 2.77, "band_gap_with_spin_orbit_eV": 2.66, "magnetic_order": "none"}, "notes_on_the_results": {"notes": ["The valence bands are as high at K, to within 0.01 eV."], "on_the_method": {"known_error": "In our tests on ten ionic halides to which it gave 4 to 6 eV, HSE06 was 1.1 to 2.6 eV narrower than the measured band gap."}}, "run_times": {"this_property": ["HSE06 single point with band energies, 2 runs (15 atoms): 14 s (18 k-points, bands at 1 k-point) and 31 s (36 k-points, bands at 3 k-points) on 16 vCPUs (Intel Xeon).", "HSE06+SOC single point with band energies (15 atoms, 18 k-points, bands at 1 k-point): 35 s on 16 vCPUs (AMD EPYC).", "Together these used 21 vCPU-minutes."]}}